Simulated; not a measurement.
{"formula": "EuIF", "space_group": "P4/nmm", "property": "orbital make-up of the electronic states", "method": {"name": "r²SCAN+rVV10, with Löwdin's projections of the states", "program": "our DFT code", "known_error": "In our tests on 61 crystals, our DFT code and VASP agreed within 0.05 eV on a centre and 1 point on a share nine times in ten, but another choice of orbitals often changes a share by 10 to 60% of itself, and typically moves a centre by 0.1 eV, or by 0.3 for an early metal's d and 0.7 for a metal's p."}, "notes": ["Our DFT code projects the states on free atoms' orbitals, made orthogonal by Löwdin's method, and our own script averages over energy, so counts and shares are approximate.", "A shell's centre is the mean energy of the middle 80% of its filled states, over all its element's atoms, and its marks are the means around their 10% and 90% points. Its count includes its share of the bonds, so a formally empty shell has one too.", "What a shell has below the lowest energy that is counted, as in the 2s bands of N, O and F, is left out, so its count can be short.", "Energies are from the valence-band top, and states are counted down to −12 eV. A shell may have gaps between its marks, so its centre is a mean and needn't be a level. Weight in a distant band can pull a mark far out, and the centre too.", "The shares of the highest filled and the lowest empty state are means over any states that are degenerate with them. Those within 0.3 eV can differ, since a flatter band nearby can outweigh that state.", "The rest of the states lies in shells that aren't named, such as most elements' outer s, or in no orbital, as between the atoms. Most metals' empty p shells aren't projected on, so their neighbours' counts and shares take in part of that weight.", "The d shell of Eu is wide enough to take in part of the neighbours' states, so its weight in the filled states can be too high.", "These states are calculated without spin–orbit coupling, which would split Eu 4f and I 5p.", "The remaining notes are on the crystal's structure and ground state.", "r²SCAN can make the volume of a compound of divalent Eu 5% too small.", "r²SCAN puts europium's filled 4f states too high, so the real gap may be much wider than r²SCAN's.", "With spin–orbit coupling a gap in r²SCAN+rVV10 is usually too narrow, so it needn't be nearer the real one than the gap without.", "r²SCAN+rVV10 can choose the wrong magnetic order, or give one to a crystal that really has none."], "caution": "The crystal's structure or ground state is in some doubt; see the notes after the results.", "values": {"filled_shells": {"Eu 5d": {"electrons_per_atom": 0.8, "centre_eV": -5.72, "lower_mark_eV": -8.0, "upper_mark_eV": -3.1}, "Eu 4f": {"electrons_per_atom": 7.0, "centre_eV": -0.1, "lower_mark_eV": -0.2, "upper_mark_eV": 0.0}, "I 5p": {"electrons_per_atom": 5.3, "centre_eV": -4.17, "lower_mark_eV": -5.2, "upper_mark_eV": -3.4}, "F 2p": {"electrons_per_atom": 5.5, "centre_eV": -7.57, "lower_mark_eV": -8.0, "upper_mark_eV": -7.0}}, "shares_within_0.3_eV_of_the_valence_band_top_percent": {"Eu 4f": 99}, "shares_within_0.3_eV_of_the_conduction_band_bottom_percent": {"Eu 5d": 66, "Eu 4f": 4, "I 5p": 2, "F 2p": 1, "the rest": 26}, "shares_of_the_highest_filled_state_percent": {"Eu 4f": 99, "F 2p": 1}, "shares_of_the_lowest_empty_state_percent": {"Eu 5d": 72, "Eu 4f": 10, "the rest": 18}, "other_spins_edge_below_the_valence_band_top_eV": 3.14, "other_spins_edge_above_the_conduction_band_bottom_eV": 0.35, "top_and_bottom_have_opposite_spins": false}, "structure": {"origin_choice": 2, "cell": {"a": 4.197, "c": 8.772}, "sites": [["Eu", "2c", 0.25, 0.25, 0.1547], ["I", "2c", 0.25, 0.25, 0.6678], ["F", "2a", 0.75, 0.25, 0]], "relaxed_in": "r²SCAN+rVV10", "starting_structure": "a calculated one from the Alexandria database"}, "ground_state": {"method": "r²SCAN+rVV10", "program": "our DFT code", "energy_above_hull_meV_per_atom": 0, "magnetic_order": "ferromagnetic", "kind_of_order_is_decided_in_this_method": false}, "notes_on_the_results": {"notes": ["The remaining notes are on the crystal's structure and ground state.", "The magnetic order is undecided, since the lowest states are too close to rank with confidence.", "The gap depends on the order: in r²SCAN+rVV10 and on the same k-points, another state, with opposed spins and no net moment, has a gap that is 0.16 eV wider."]}, "run_times": {"this_property": ["Our DFT code, r²SCAN+rVV10 single point with density of states (6 atoms, 108 k-points, 1,183-point k-mesh for the density of states, spin-polarised): 22 s on 16 vCPUs (Intel Xeon)."]}}